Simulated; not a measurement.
{"formula": "NaAgSrBr4", "space_group": "Imma", "property": "refractive index and optical absorption", "method": {"name": "r²SCAN+rVV10 by independent particles, moved to HSE06's gap, without excitons, local fields, phonons or spin–orbit coupling", "program": "dft", "known_error": "In our tests on 54 crystals with direct gaps over 1.2 eV, it missed the refractive index measured below the gap by 3% on average, while Abbe numbers were about a quarter too high, and absorption near the edge was often only half the measured."}, "notes": ["The onsets rest on HSE06's gap, which is too narrow in such halides, and leave out excitons, which lower a real edge and so take back part of that error. In our tests on five, that gap lay from 1.5 eV under the measured edge of absorption to 0.3 above it.", "The remaining notes are on the crystal's structure and ground state.", "r²SCAN+rVV10 puts Cu's and Ag's filled d levels too high, so such a compound's gap is typically 1 to 2 eV too narrow, and can close."], "caution": "Some of these results are doubtful; see the notes after them.", "values": {"refractive_index_at_long_wavelengths": 1.77, "electronic_permittivity": 3.15, "refractive_index_at_589_nm": 1.81, "refractive_index_at_589_nm_by_polarisation": {"along a": 1.79, "along b": 1.83, "along c": 1.8}, "birefringence_at_long_wavelengths": 0.038, "birefringence_at_589_nm": 0.042, "abbe_number": 30, "onset_of_direct_absorption_at_1_per_μm_eV": 4.32, "onset_above_band_gap_eV": 0.12, "onset_of_direct_absorption_at_10_per_μm_eV": 5.39, "direct_absorption_at_589_nm_per_μm": 0, "efficiency_of_an_ideal_solar_cell_0.5_μm_thick_by_direct_absorption_percent": 0.0}, "structure": {"cell": {"a": 8.319, "b": 8.963, "c": 11.805}, "sites": [["Na", "4c", 0.25, 0.25, 0.25], ["Ag", "4e", 0, 0.25, 0.6552], ["Sr", "4a", 0, 0, 0], ["Br", "8h", 0, 0.0206, 0.2547], ["Br", "8i", 0.2467, 0.25, -0.0009]], "relaxed_in": "r²SCAN+rVV10", "starting_structure": "a calculated one from the Alexandria database"}, "ground_state": {"method": "r²SCAN+rVV10", "program": "dft", "energy_above_hull_meV_per_atom": 58, "magnetic_order": "none"}, "notes_on_the_results": {"notes": ["Every transition is moved up by 0.84 eV, which makes the least direct gap 4.20 eV, as in HSE06. That is also its band gap.", "The transition across r²SCAN+rVV10's least direct gap, at Γ, is allowed: its Kane energy 2|p|²/m is 1.45 eV, as a mean over polarisations (0.00 along a, 0.00 along b and 4.3 along c).", "Some polarisation reaches 1 per μm at 4.22 eV, and at 4.42 eV all of them do, a spread of 0.20 eV. By axis, it is first reached at 4.36 eV along a, 4.42 eV along b and 4.22 eV along c.", "Up to 11 eV, the mean ε₂, smoothed by 0.1 eV, has peaks of 1.8 at 6.0 eV, 4.3 at 8.3 eV and 4.4 at 9.1 eV.", "Spin–orbit coupling, which is left out, narrows the band gap by 0.06 eV, and may move the onsets by as much."]}, "run_times": {"this_property": ["HSE06 single point with band energies (14 atoms, 16 k-points, bands at 3 k-points): 23 s on 16 vCPUs (Intel Xeon).", "r²SCAN+rVV10 single point with independent-particle optics (14 atoms, 48 k-points, 153 bands, k·p interpolation between the k-points): 2.1 min on 4 vCPUs (Intel Xeon).", "r²SCAN+rVV10 single point with independent-particle optics (14 atoms, 48 k-points, 1 k-point for the optics, 42 empty bands): 55 s on 4 vCPUs (Intel Xeon).", "Together these used 18 vCPU-minutes."]}}